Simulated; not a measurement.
{"formula": "AgTaO3", "space_group": "R-3c", "property": "effective masses", "method": {"name": "r²SCAN without spin–orbit coupling or phonons, as the bare bands' conductivity masses, averaged over each edge's carriers at 300 K", "program": "The DFT code and BoltzTraP2 26.3.1", "known_error": "In our tests against HSE06 with spin–orbit coupling, r²SCAN's mean masses were 8% off for the electrons of 12 semiconductors and 13% off for the holes of nine, which were mostly too light."}, "notes": ["A carrier's mass is the harmonic mean over directions.", "The distance to the next band is the least at one k-point, among the states within 0.1 eV of the edge.", "Spin–orbit coupling on its heavy atoms can change the masses markedly.", "Coordinates of k are in the reciprocal axes of the conventional cell.", "The remaining notes are on the crystal's structure and ground state.", "r²SCAN puts Cu's and Ag's filled d levels too high, so such a compound's gap is typically 0.8 to 1.5 eV too narrow, and can close."], "values": {"electron_mass_mₑ": 0.49, "electron_masses_by_direction_mₑ": {"in the ab plane": 0.51, "along c": 0.47}, "electron_density_of_states_mass_mₑ": 1.8, "effective_density_of_conduction_states_at_300_K_per_cm3": 5.9e+19, "conduction_bottom_at": "zone-boundary point k = (0, 0.5, 1)", "distance_to_the_next_conduction_band_eV": 1.14, "hole_mass_mₑ": 2.6, "hole_masses_by_direction_mₑ": {"in the ab plane": 2.3, "along c": 3.7}, "hole_density_of_states_mass_mₑ": 8.0, "effective_density_of_valence_states_at_300_K_per_cm3": 5.7e+20, "valence_top_at": "near k = (0.53, 0, 0.11)", "distance_to_the_next_valence_band_eV": 0.0}, "structure": {"cell": {"a": 5.522, "c": 13.763}, "sites": [["Ag", "6a", 0, 0, 0.25], ["Ta", "6b", 0, 0, 0], ["O", "18e", 0.442, 0, 0.25]], "relaxed_in": "r²SCAN", "starting_structure": "a calculated one from the Materials Project"}, "ground_state": {"method": "r²SCAN", "program": "dft", "energy_above_hull_meV_per_atom": 0, "magnetic_order": "none"}, "run_times": {"this_property": ["r²SCAN single point with band energies, 2 runs (10 atoms, 4×4×4 k-mesh): 3 s (bands at 1 k-point) and 8 s (bands at 49 k-points) on 4 vCPUs.", "r²SCAN single point with band energies, 5 runs (10 atoms, 4×4×4 k-mesh): from 5 s (bands at 255 k-points) to 11 s (bands at 320 k-points) on 16 vCPUs, summing to 36 s.", "BoltzTraP2, band interpolation and Boltzmann transport (10 atoms, 9 bands, 808 irreducible k-points): 47 s on 4 vCPUs (AMD EPYC).", "Together these used 13 vCPU-minutes."]}}